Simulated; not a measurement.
{"formula": "Pd3Cu2Ga", "space_group": "Cmmm", "property": "electric field gradients and quadrupole couplings", "method": {"name": "r²SCAN", "program": "our DFT code", "known_error": "In our tests on 74 crystals, 83 quadrupole couplings of various elements lay typically 10% from the measured ones, and within 25% four times in five, though small ones can be far off."}, "notes": ["The gradients are for atoms at rest. Vzz is the tensor's principal value of largest size. A coupling is the size of eQVzz/h, for the isotope's tabulated quadrupole moment Q (Stone, IAEA, INDC(NDS)-0833, 2021). A site's number counts its element's sites in the structure's order."], "caution": "Some of these results are doubtful; see the notes after them.", "structure": {"cell": {"a": 4.103, "b": 12.336, "c": 6.418}, "sites": [["Pd", "4k", 0, 0, 0.2458], ["Pd", "8n", 0, 0.3314, 0.2567], ["Cu", "2b", 0.5, 0, 0], ["Cu", "2c", 0.5, 0, 0.5], ["Cu", "4i", 0, 0.1676, 0], ["Ga", "4j", 0, 0.1585, 0.5]], "relaxed_in": "r²SCAN", "starting_structure": "a calculated one from the Alexandria database"}, "values": {"sites": {"Pd1": {"Vzz_1e21_V_per_m2": -3.25, "asymmetry": 0.25, "isotope": "105Pd", "quadrupole_coupling_size_MHz": 51.8, "highest_NQR_line_MHz": 15.4}, "Pd2": {"Vzz_1e21_V_per_m2": 3.19, "asymmetry": 0.8, "isotope": "105Pd", "quadrupole_coupling_size_MHz": 50.9, "highest_NQR_line_MHz": 13.9}, "Cu1": {"Vzz_1e21_V_per_m2": 0.59, "asymmetry": 0.51, "Vzz_axis": "along b", "isotope": "63Cu", "quadrupole_coupling_size_MHz": 3.12, "highest_NQR_line_MHz": 1.63}, "Cu2": {"Vzz_1e21_V_per_m2": -1.74, "asymmetry": 0.16, "Vzz_axis": "along c", "isotope": "63Cu", "quadrupole_coupling_size_MHz": 9.25, "highest_NQR_line_MHz": 4.65}, "Cu3": {"Vzz_1e21_V_per_m2": 0.57, "asymmetry": 0.57, "Vzz_axis": "along c", "isotope": "63Cu", "quadrupole_coupling_size_MHz": 3.02, "highest_NQR_line_MHz": 1.59}, "Ga": {"Vzz_1e21_V_per_m2": -2.25, "asymmetry": 0.58, "isotope": "69Ga", "quadrupole_coupling_size_MHz": 9.3, "highest_NQR_line_MHz": 4.9}}}, "ground_state": {"method": "r²SCAN", "program": "our DFT code", "energy_above_hull_meV_per_atom": 14, "magnetic_order": "none"}, "notes_on_the_results": {"notes": ["At Cu1, a coarser mesh of k-points changes the gradient by 21%.", "At Cu3, a coarser mesh of k-points changes the gradient by 17%.", "By Löwdin's projections, Cu1's d orbitals hold 9.79 electrons, and dxy + dx²−y² − (dxz + dyz)/2 − dz² is −0.01, with z along the axis of Vzz; Cu2's d orbitals hold 9.77 electrons, and dxy + dx²−y² − (dxz + dyz)/2 − dz² is −0.02, with z along the axis of Vzz; Cu3's d orbitals hold 9.78 electrons, and dxy + dx²−y² − (dxz + dyz)/2 − dz² is +0.02, with z along the axis of Vzz. These counts move charge from anions to cations, so they compare only between sites with like neighbours, and to about 0.03 electron. A positive imbalance makes Vzz more positive, but uneven p orbitals, which aren't counted, often outweigh it.", "The gradient at Pd1 and Pd2 is what is left of large parts that cancel. In our repeats of gradients over 0.3 × 10²¹ V/m² that passed our other checks, our DFT code's and VASP's sizes differed by over a quarter at 3 of 36 sites of Pd and 12 of 55 of Pt.", "At Pd1, Pd2 and Ga, a coarser mesh of k-points may change the gradient by up to a quarter, or by 0.04 × 10²¹ V/m² where it is small."]}, "run_times": {"this_property": ["Our DFT code, r²SCAN single point with electric field gradients (12 atoms, 1,152 k-points): 28 s on 16 vCPUs (AMD EPYC).", "Our DFT code, r²SCAN single point with electric field gradients (12 atoms, 540 k-points): 39 s on 4 vCPUs (AMD EPYC).", "Our DFT code, r²SCAN single point (12 atoms, 540 k-points): 56 s on 4 vCPUs (AMD EPYC).", "Together these used 14 vCPU-minutes."]}}